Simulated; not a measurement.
{"material": "amorphous LaTaO₄ on Si", "family": "amorphous insulators on silicon, germanium and other cubic channels", "design": {"channel": "Si", "host": "La", "guest": "Ta", "share": 0.5, "nitrogen": 0}, "what": "one cell of amorphous LaTaO₄", "formula": "La16Ta16O64", "method": "Quenched from the melt with the learned potential PET-MAD, which also gave the vibrations, and relaxed with its cell in r²SCAN (our DFT code). The gap with vibrations is from one snapshot, so its difference from the gap at rest is noisy. A gap is at Γ. It passes over one filled level for every 20 anions, and up to as many empty ones that are spread over fewer than ten atoms. The optical permittivity is from r²SCAN in VASP.", "check_against_measurements": {"summary": "This method failed its check, against internal photoemission from one group on 12 channels and photoemission from seven groups on silicon. Between channels, a change in the insulator's conduction edge over the channel's valence edge was 0.68 eV off (root mean square), where 0.5 was allowed and predicting no change gives 0.70. A change of insulator was 0.69 eV off for electrons, against 0.64, and 0.87 for holes, against 0.92. Without silica, both were about twice as far off as predicting no change. Against internal photoemission, the conduction edges of insulators other than silica lay 0.5 eV too low on silicon, on average, and 0.5 eV too high on germanium. Barriers for holes were 0.7 eV too high on average, and Al₂O₃'s and HfO₂'s on silicon 0.9 to 2.3 eV too high. Nine of the alloy channels weren't compared, SiGe among them. The channel's gap, which the barrier for electrons subtracts, is unchecked, as are the density, the permittivity and the bonds.", "properties": {}}, "caveats": ["By our own rule, a cell is partly crystallised if its cations' strongest Bragg peak is over half a perfect crystal's. Glassy ones have 0.15 to 0.4 of it, and some lie between.", "The hybrid's gaps of these glasses can miss those of real films by about 2 eV either way. Silica's is 9.9 eV against a measured 8.9 (Afanas'ev and Stesmans, 2000)."], "quench_ps": 14.1, "partly_crystallised": false, "density_g_cm3": 6.99, "optical_permittivity_zz": 3.919, "gap_ev": {"r2scan": 4.052, "hse06": 5.102, "dielectric_dependent_pbe0": 5.915, "dielectric_dependent_pbe0_with_vibrations": 5.883}, "cations": {"La": {"anions_around": 7.312, "median_bond_angstrom": 2.524}, "Ta": {"anions_around": 5.688, "median_bond_angstrom": 1.961}}, "largest_force_left_ev_angstrom": 0.024, "structure_from_learned_potential": {"lattice_angstrom": [[11.316, 0.0, 0.0], [0.0, 11.316, 0.0], [0.0, 0.0, 11.316]], "sites_fractional": [["O", 0.1306, 0.3026, 0.1723], ["O", 0.904, 0.8397, 0.144], ["La", 0.486, 0.7896, 0.3015], ["La", 0.062, 0.7028, 0.0865], ["O", 0.567, 0.495, 0.3338], ["O", 0.1287, 0.9125, 0.0427], ["O", 0.7449, 0.9149, 0.9886], ["O", 0.0062, 0.633, 0.2676], ["Ta", 0.3391, 0.1219, 0.9225], ["La", 0.4543, 0.66, 0.6287], ["O", 0.786, 0.7897, 0.5635], ["Ta", 0.2063, 0.9526, 0.4651], ["O", 0.3435, 0.0866, 0.48], ["La", 0.2244, 0.8594, 0.8268], ["O", 0.1741, 0.3475, 0.9123], ["O", 0.6762, 0.272, 0.3437], ["La", 0.5032, 0.14, 0.2282], ["O", 0.0967, 0.4297, 0.4155], ["O", 0.9283, 0.2598, 0.386], ["O", 0.1729, 0.6961, 0.641], ["Ta", 0.8659, 0.8978, 0.7055], ["O", 0.7263, 0.3428, 0.574], ["O", 0.3631, 0.3546, 0.0734], ["Ta", 0.4039, 0.49, 0.2821], ["Ta", 0.476, 0.9993, 0.5336], ["O", 0.1107, 0.0953, 0.4779], ["La", 0.5759, 0.8755, 0.845], ["O", 0.6603, 0.6874, 0.7493], ["O", 0.4469, 0.6104, 0.1612], ["O", 0.7292, 0.9799, 0.7449], ["O", 0.692, 0.7932, 0.2493], ["O", 0.9346, 0.9725, 0.5824], ["La", 0.8808, 0.876, 0.3756], ["Ta", 0.7764, 0.6383, 0.6343], ["Ta", 0.4084, 0.6586, 0.9935], ["O", 0.6466, 0.3259, 0.8797], ["O", 0.1993, 0.2845, 0.6352], ["La", 0.9606, 0.37, 0.8847], ["O", 0.3473, 0.4917, 0.695], ["O", 0.8398, 0.5129, 0.7523], ["Ta", 0.7437, 0.2576, 0.0529], ["Ta", 0.0471, 0.6363, 0.7199], ["La", 0.9384, 0.0167, 0.0398], ["Ta", 0.2506, 0.3786, 0.7544], ["O", 0.8795, 0.2491, 0.1521], ["O", 0.2056, 0.9438, 0.6354], ["O", 0.9, 0.735, 0.7495], ["O", 0.5018, 0.1647, 0.9905], ["O", 0.2173, 0.0161, 0.289], ["O", 0.2394, 0.5064, 0.2219], ["O", 0.8214, 0.4814, 0.3922], ["O", 0.3777, 0.2799, 0.8365], ["O", 0.412, 0.7174, 0.8259], ["O", 0.0931, 0.4725, 0.737], ["Ta", 0.2604, 0.9249, 0.1557], ["La", 0.7135, 0.1961, 0.7189], ["O", 0.2937, 0.0923, 0.0759], ["O", 0.8224, 0.1781, 0.9295], ["Ta", 0.681, 0.415, 0.4298], ["O", 0.9293, 0.0413, 0.2482], ["O", 0.4985, 0.8645, 0.6388], ["O", 0.829, 0.6533, 0.0343], ["O", 0.649, 0.567, 0.5485], ["O", 0.2312, 0.7793, 0.2289], ["O", 0.5528, 0.1137, 0.6204], ["O", 0.0921, 0.6993, 0.8671], ["O", 0.0487, 0.4911, 0.0499], ["O", 0.3497, 0.8517, 0.4549], ["O", 0.8132, 0.4118, 0.0245], ["O", 0.5951, 0.3401, 0.1068], ["O", 0.3378, 0.8065, 0.021], ["O", 0.2695, 0.5707, 0.9955], ["O", 0.192, 0.0947, 0.8519], ["O", 0.3995, 0.9855, 0.8577], ["O", 0.7772, 0.0486, 0.4212], ["La", 0.074, 0.1062, 0.6788], ["Ta", 0.7486, 0.7856, 0.0926], ["O", 0.5944, 0.726, 0.0068], ["O", 0.6992, 0.1267, 0.1636], ["O", 0.9754, 0.9572, 0.8168], ["La", 0.7002, 0.5503, 0.9115], ["O", 0.3691, 0.5904, 0.4091], ["La", 0.1527, 0.6406, 0.4023], ["La", 0.194, 0.2436, 0.371], ["Ta", 0.4976, 0.3396, 0.9678], ["La", 0.9561, 0.4338, 0.2368], ["O", 0.926, 0.254, 0.7144], ["O", 0.4935, 0.5066, 0.9294], ["O", 0.948, 0.605, 0.5717], ["O", 0.4312, 0.9417, 0.1857], ["La", 0.9517, 0.3883, 0.5551], ["O", 0.5507, 0.9814, 0.3898], ["O", 0.3889, 0.3256, 0.3166], ["Ta", 0.8228, 0.1555, 0.3101], ["Ta", 0.2014, 0.4163, 0.0759], ["O", 0.0869, 0.8425, 0.4269]]}, "structure_after_r2scan": {"lattice_angstrom": [[11.461, -0.046, -0.272], [-0.046, 11.471, -0.056], [-0.272, -0.056, 11.105]], "sites_fractional": [["O", 0.138, 0.311, 0.1743], ["O", 0.9033, 0.841, 0.1452], ["La", 0.491, 0.7906, 0.3066], ["La", 0.0546, 0.7081, 0.0867], ["O", 0.5704, 0.4935, 0.3234], ["O", 0.1259, 0.9155, 0.0399], ["O", 0.7441, 0.9121, 0.9847], ["O", 0.0108, 0.6277, 0.2668], ["Ta", 0.3462, 0.1198, 0.923], ["La", 0.4614, 0.6438, 0.6339], ["O", 0.7855, 0.7831, 0.5642], ["Ta", 0.2016, 0.9561, 0.4575], ["O", 0.3425, 0.0921, 0.4794], ["La", 0.2274, 0.8607, 0.8249], ["O", 0.1723, 0.3436, 0.9146], ["O", 0.6734, 0.2674, 0.3406], ["La", 0.5015, 0.1367, 0.2303], ["O", 0.1006, 0.4331, 0.4185], ["O", 0.9299, 0.2594, 0.3864], ["O", 0.165, 0.6994, 0.6387], ["Ta", 0.8685, 0.8921, 0.7034], ["O", 0.7257, 0.3396, 0.5727], ["O", 0.3736, 0.3756, 0.088], ["Ta", 0.4062, 0.4919, 0.2813], ["Ta", 0.4658, 0.9938, 0.536], ["O", 0.1087, 0.0951, 0.4724], ["La", 0.578, 0.8761, 0.8324], ["O", 0.6609, 0.6817, 0.751], ["O", 0.4465, 0.6202, 0.1628], ["O", 0.7369, 0.9756, 0.7382], ["O", 0.693, 0.8028, 0.2519], ["O", 0.9401, 0.9609, 0.5796], ["La", 0.8792, 0.8811, 0.3769], ["Ta", 0.7767, 0.6337, 0.6385], ["Ta", 0.4078, 0.6605, 0.9911], ["O", 0.6374, 0.3233, 0.8782], ["O", 0.1871, 0.285, 0.6333], ["La", 0.9588, 0.368, 0.8824], ["O", 0.3386, 0.4872, 0.6921], ["O", 0.8365, 0.511, 0.7604], ["Ta", 0.7397, 0.2579, 0.0464], ["Ta", 0.0484, 0.6372, 0.7218], ["La", 0.932, 0.0156, 0.0381], ["Ta", 0.2443, 0.3787, 0.7561], ["O", 0.8777, 0.2444, 0.1502], ["O", 0.2115, 0.9476, 0.6308], ["O", 0.9028, 0.7327, 0.7557], ["O", 0.4996, 0.176, 0.0036], ["O", 0.2134, 0.0175, 0.2829], ["O", 0.2419, 0.5186, 0.222], ["O", 0.822, 0.4716, 0.3855], ["O", 0.3721, 0.2828, 0.8417], ["O", 0.4118, 0.7206, 0.8227], ["O", 0.0927, 0.4753, 0.7398], ["Ta", 0.2591, 0.9227, 0.1543], ["La", 0.7117, 0.1911, 0.714], ["O", 0.3021, 0.0899, 0.0768], ["O", 0.8129, 0.1747, 0.9223], ["Ta", 0.6824, 0.4123, 0.4243], ["O", 0.9196, 0.0411, 0.249], ["O", 0.4986, 0.8478, 0.6262], ["O", 0.823, 0.6519, 0.0458], ["O", 0.6533, 0.5594, 0.5451], ["O", 0.2259, 0.7806, 0.2274], ["O", 0.54, 0.0915, 0.6526], ["O", 0.0989, 0.7035, 0.8704], ["O", 0.0538, 0.4956, 0.0462], ["O", 0.3471, 0.8648, 0.4457], ["O", 0.8202, 0.4065, 0.0214], ["O", 0.6077, 0.3553, 0.1035], ["O", 0.3311, 0.8023, 0.0206], ["O", 0.2757, 0.5645, 0.9827], ["O", 0.2005, 0.0892, 0.846], ["O", 0.4071, 0.9831, 0.8657], ["O", 0.7786, 0.0542, 0.4244], ["La", 0.0713, 0.1022, 0.676], ["Ta", 0.745, 0.7868, 0.0936], ["O", 0.5933, 0.7283, 0.007], ["O", 0.6947, 0.1308, 0.159], ["O", 0.9783, 0.9582, 0.8182], ["La", 0.6994, 0.5464, 0.9178], ["O", 0.3812, 0.5943, 0.4129], ["La", 0.1606, 0.6423, 0.4009], ["La", 0.1997, 0.2509, 0.3822], ["Ta", 0.4953, 0.3485, 0.9715], ["La", 0.9605, 0.4318, 0.2321], ["O", 0.9277, 0.2487, 0.7119], ["O", 0.4937, 0.5104, 0.9245], ["O", 0.9396, 0.5985, 0.5772], ["O", 0.4301, 0.9387, 0.1916], ["La", 0.9549, 0.3866, 0.5539], ["O", 0.5506, 0.9912, 0.4004], ["O", 0.3871, 0.3339, 0.3282], ["Ta", 0.8197, 0.1569, 0.3092], ["Ta", 0.2045, 0.423, 0.0757], ["O", 0.0862, 0.8426, 0.4202]]}, "run_times": ["r²SCAN and HSE06 on the channel's crystal in our DFT code (8 atoms): 26 s on 16 vCPUs (Intel Xeon).", "melt, quench and vibrations of the glass with PET-MAD, 6 runs (96 atoms): 707 to 2,110 s each on 4 vCPUs (AMD EPYC, Intel Xeon).", "r²SCAN relaxation of the glass in our DFT code, 6 runs (96 atoms): 249 to 568 s each on 16 vCPUs (AMD EPYC).", "levels of the glass in our DFT code, once with HSE06 and twice with dielectric-dependent PBE0, 6 runs (96 atoms): 239 to 573 s each on 16 vCPUs (AMD EPYC, Intel Xeon).", "melt and quench of the insulator on the channel with PET-MAD, 10 runs (206 atoms): 487 to 2,419 s each on 16 vCPUs (AMD EPYC, Intel Xeon).", "r²SCAN relaxation of the stack in our DFT code, 10 runs (206 atoms): 146 to 783 s each on 16 vCPUs (AMD EPYC, Intel Xeon)."]}